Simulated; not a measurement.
{"step": "Ga–O + H₂ → Ga–H + H–O", "site": "one of the stack's own Ga–O bonds", "place": "0.6 Å into the amorphous Al₂O₃ from interface 1, the upper cation-terminated (001) face of GaAs under Al₂O₃", "stack": "Al₂O₃ on Ga-terminated GaAs(001)", "series": ["the step X–Y + H₂ → X–H + H–Y (X and Y are the bond's own atoms), at the bonds of one interface in a stack of Al₂O₃ on Ga-terminated GaAs(001), at interface 1, the upper cation-terminated (001) face of GaAs under Al₂O₃"], "model": "The clean cell has 257 atoms and is 11.3 × 11.3 Å in the plane. It repeats 18 Å of GaAs and 13 Å of amorphous Al₂O₃, with no vacuum. The cell is a periodic stack of 18 Å of GaAs(001), at its own r²SCAN lattice in the plane, and 13 Å of amorphous Al₂O₃, of about 3.2 g/cm³. The channel's two faces have 31 Ga–O and 2 Ga–H bonds. The film has just enough oxygen to close every shell. The learned potentials NEP89 and PET-MAD melted the film and cooled it over about 140 ps, with restraints that kept the faces' chosen bonds, the layers and a small dipole, and kept it from crystallising. It was chosen from several such quenches for a clean gap and a weak field in the channel, in r²SCAN. r²SCAN made and undid 24 defects in it, to let it settle, and relaxed its atoms and its period. A real interface has many local structures, and this is only one model.", "method": "Plane-wave PAW DFT in our DFT code, with waves that fade out about a cutoff of 510 eV and end at 561, the one k-point (¼, ¼, ¼) and 0.01 eV of Gaussian smearing. A model of springs sketched routes for this step, with its possible partners and the sides from which they meet. PET-MAD and another learned potential followed those, and proposed 2 routes. The meta-GGA r²SCAN took a single point at each one's top, and relaxed the ends of each, with all atoms free in a fixed lattice. It ran a climbing-image nudged elastic band of five inner images on 1 of them. The screened hybrid HSE06 then relaxed that route's ends and band again. The values in the double range-separated hybrid HISS are single points on HSE06's structures. The values in r²SCAN+rVV10 and the GGA RPBE are single points on r²SCAN's structures. The periodic images of each stage's fitted dipole are removed by this study's own model of layered dielectrics. Every functional's start, top and end were solved with a search for lower electronic states. This is one step at one site of one model, and another mechanism can be lower. The energies have no vibrations, tunnelling or temperature.", "known_errors": "Against 10 measured activation energies of H₂'s reaction with dangling bonds and of the H's loss, with zero-point terms, HSE06 was 0.35 eV off on average (16% of their size). That missed our marks, but beat predicting no change between like cases. The others' mean misses were: HISS 0.36 eV (17%), r²SCAN 0.39 eV (18%). At the Si and Ge of a channel, its barriers counted from H₂ in the gas were on average 0.33 eV too low (21%), and its energies to free an H atom 0.48 eV too high (18%). Some of the measured barriers count from H₂ dissolved in the oxide, which could move that first error by 0.1 eV (6%) either way. Those are all in Si, SiGe, SiC or SiO₂, and no other material's, passivant's or step's energy was checked. In 162 cases drawn at random, a wider search from another seed found a top over 0.1 eV lower in r²SCAN for 11, by up to 1.05 eV (65% of its barrier). In 124 cases, VASP's r²SCAN barrier on the same structures differed by 0.01 eV on average (0.9%).", "conventions": "The reaction energy is the end's less the start's. Each is this route's own local minimum, with the reactants or the products side by side, and their lowest form can lie well under it. Atoms keep their numbers in the clean stack, but for added ones and the site's own H, which follow those, and z runs across the layers. Each near atom is given in one periodic image, so a bond may cross the cell's edge. An IAO charge is an atom's charge in our DFT code's intrinsic atomic orbitals.", "bonds_in_HSE06": {"broken": ["As91–Ga100", "Ga100–O222", "H258–H259"], "formed": ["Ga100–H258", "O222–H259"]}, "barrier_eV": {"HSE06": 0.94, "HISS": 0.95, "r²SCAN": 0.91, "r²SCAN+rVV10": 0.92, "RPBE": 0.96}, "reverse_barrier_eV": {"HSE06": 0.5, "HISS": 0.6, "r²SCAN": 0.42, "r²SCAN+rVV10": 0.41, "RPBE": 0.33}, "reaction_energy_eV": {"HSE06": 0.44, "HISS": 0.35, "r²SCAN": 0.5, "r²SCAN+rVV10": 0.52, "RPBE": 0.64}, "eV over the neutral site alone and H₂ in the gas": {"start": {"HSE06": 0.64, "HISS": 0.61, "r²SCAN": 0.6, "r²SCAN+rVV10": 0.5, "RPBE": 0.95}, "top": {"HSE06": 1.58, "HISS": 1.56, "r²SCAN": 1.52, "r²SCAN+rVV10": 1.42, "RPBE": 1.92}, "end": {"HSE06": 1.08, "HISS": 0.96, "r²SCAN": 1.1, "r²SCAN+rVV10": 1.02, "RPBE": 1.59}}, "agreement_of_the_functionals": {"spread_of_the_barrier": "0.05 eV, or 5% of HSE06's barrier", "all_give_the_reaction_energy_one_sign": true}, "paths": {"HSE06": {"distance_along_it_angstrom": [0.0, 0.76, 1.61, 2.38, 3.2, 3.64, 4.1], "uncorrected_energy_eV": [0.0, 0.1, 0.34, 0.59, 0.94, 0.51, 0.44], "lengths_angstrom": {"As91–Ga100": [2.62, 2.64, 2.66, 2.69, 2.77, 2.81, 3.0], "Ga100–O222": [2.09, 2.1, 2.28, 2.67, 2.78, 2.8, 2.92], "Ga100–H258": [2.45, 2.38, 2.3, 2.23, 1.81, 1.61, 1.57], "O222–H259": [3.2, 2.68, 2.28, 1.96, 1.39, 1.01, 0.99], "H258–H259": [0.75, 0.75, 0.75, 0.75, 0.88, 1.32, 1.39]}}, "r²SCAN": {"distance_along_it_angstrom": [0.0, 0.8, 1.57, 2.34, 3.21, 3.66, 4.13], "uncorrected_energy_eV": [0.0, 0.1, 0.33, 0.57, 0.91, 0.55, 0.5], "lengths_angstrom": {"As91–Ga100": [2.62, 2.65, 2.66, 2.7, 2.78, 2.83, 3.02], "Ga100–O222": [2.1, 2.11, 2.29, 2.68, 2.79, 2.82, 2.93], "Ga100–H258": [2.44, 2.36, 2.31, 2.27, 1.8, 1.6, 1.57], "O222–H259": [3.2, 2.66, 2.29, 1.98, 1.39, 1.01, 1.0], "H258–H259": [0.75, 0.74, 0.74, 0.75, 0.88, 1.32, 1.36]}}}, "hydrogen's_vibrations_in_r²SCAN": {"moving_atoms_with_all_others_held": ["H258", "H259"], "harmonic_modes_per_cm": {"start": [356, 435, 535, 559, 700, 4242], "top": ["594i", 800, 1030, 1267, 1445, 2354], "end": [649, 831, 1038, 1229, 1824, 2975], "H₂ in the gas": [4437]}, "zero_point_energy_to_add_eV": {"barrier": {"H": 0.004, "D": 0.003}, "top_over_H₂_in_the_gas": {"H": 0.15, "D": 0.11}, "reverse_barrier": {"H": -0.102, "D": -0.072}, "reaction_energy": {"H": 0.107, "D": 0.075}}}, "rates": {"about": "Estimates as (kT/h) exp(−barrier/kT), with any zero-point term above, and with no entropy or tunnelling. They are for atoms that already lie as at that end, so the supply of a reactant isn't in them. A barrier under 0.15 eV has none, nor has a path with no top between its ends, or an end that is held or that lies over a dip. The isotope ratio is from the harmonic partition functions of the modes above. An error of 0.1 eV is a factor of 18 at 125 °C, and of 6 at 400 °C.", "forward at 125 °C": {"log10_per_second": {"HSE06": 1.0, "HISS": 0.8, "r²SCAN": 1.3, "r²SCAN+rVV10": 1.2, "RPBE": 0.7}, "spread_in_decades": 0.6, "rate_over_that_with_D_for_every_moving_H": 1.7}, "forward at 400 °C": {"log10_per_second": {"HSE06": 6.1, "HISS": 6.0, "r²SCAN": 6.3, "r²SCAN+rVV10": 6.2, "RPBE": 5.9}, "spread_in_decades": 0.4, "rate_over_that_with_D_for_every_moving_H": 1.8}, "reverse at 125 °C": {"log10_per_second": {"HSE06": 7.9, "HISS": 6.6, "r²SCAN": 8.9, "r²SCAN+rVV10": 9.0, "RPBE": 10.0}, "spread_in_decades": 3.4, "rate_over_that_with_D_for_every_moving_H": 2.6}, "reverse at 400 °C": {"log10_per_second": {"HSE06": 10.2, "HISS": 9.4, "r²SCAN": 10.8, "r²SCAN+rVV10": 10.8, "RPBE": 11.4}, "spread_in_decades": 2.0, "rate_over_that_with_D_for_every_moving_H": 1.9}}, "electrons_in_HSE06": {"gap of GaAs, eV": 1.25, "start": {"iao_charges": {"H258": 0.03, "H259": 0.02, "Ga100": 0.81, "O222": -0.86}}, "top": {"iao_charges": {"H258": -0.09, "H259": 0.2, "Ga100": 0.74, "O222": -0.88}}, "end": {"iao_charges": {"H258": -0.17, "H259": 0.36, "Ga100": 0.64, "O222": -0.78}}}, "ends_in_HSE06": {"start": [{"atom": "H258", "bonds_angstrom": {"H259": 0.751}}, {"atom": "H259", "bonds_angstrom": {"H258": 0.751}}, {"atom": "Ga100", "bonds_angstrom": {"O112": 1.947, "O107": 1.965, "O222": 2.088, "As91": 2.616, "As92": 2.658}}, {"atom": "O222", "bonds_angstrom": {"Al215": 1.81, "Al201": 1.815, "Ga100": 2.088}, "bond_angles_degrees": [90.9, 131.0, 136.0]}], "end": [{"atom": "H258", "bonds_angstrom": {"Ga100": 1.572}}, {"atom": "H259", "bonds_angstrom": {"O222": 0.988}}, {"atom": "Ga100", "bonds_angstrom": {"H258": 1.572, "O112": 1.95, "O107": 2.021, "As92": 2.393}, "bond_angles_degrees": [88.2, 99.1, 112.3, 114.2, 118.1, 120.6]}, {"atom": "O222", "bonds_angstrom": {"H259": 0.988, "Al215": 1.824, "Al201": 1.879}, "bond_angles_degrees": [94.7, 101.3, 150.9]}]}, "near_atoms_in_HSE06_angstrom": {"start": {"H259": [1.16, 0.07, -1.64], "H258": [1.67, -0.44, -1.45], "O222": [-0.5, -0.21, 1.08], "Ga100": [-0.21, -1.63, -0.43], "Al201": [1.2, -0.45, 1.67], "O113": [1.99, 1.04, 0.58], "O112": [1.47, -1.82, 0.53], "Al215": [-1.71, 1.09, 1.43], "O108": [-1.54, 2.37, 0.06], "As91": [-1.31, -0.25, -2.36], "O109": [-3.0, 0.21, 0.32], "Ga97": [-2.62, 1.33, -1.15], "O107": [-1.95, -2.52, -0.21], "Al172": [-3.08, -1.49, 0.69], "Ga101": [3.01, 1.56, -0.89], "O237": [1.45, 0.82, 3.06], "As90": [1.29, 2.79, -2.13], "O227": [1.0, -1.75, 3.04], "O134": [-0.97, 2.02, 2.87], "Ga82": [0.02, 1.29, -3.68], "O234": [-2.86, -1.6, 2.47], "As92": [1.17, -3.01, -2.23], "O206": [-3.27, 1.08, 2.66], "Al217": [0.56, 2.32, 3.7], "As95": [4.29, -0.23, -2.05], "Ga87": [2.74, -1.6, -3.53]}, "top, those over 0.1 Å from the start": {"H259": [0.0, 0.0, 0.0], "H258": [0.42, -0.13, -0.76], "O222": [-0.47, -0.04, 1.3], "Ga100": [0.03, -1.89, -0.71], "O112": [1.45, -1.9, 0.61], "Al215": [-1.73, 1.18, 1.49], "As91": [-1.4, -0.36, -2.53], "Ga97": [-2.55, 1.25, -1.17], "O107": [-1.79, -2.54, -0.25], "Al172": [-2.94, -1.51, 0.68], "As92": [1.3, -3.1, -2.38]}, "end, those over 0.1 Å from the start": {"H259": [-0.31, -0.04, 0.4], "H258": [0.33, -0.43, -0.78], "O222": [-0.41, 0.02, 1.38], "Ga100": [0.14, -1.98, -0.68], "Al201": [1.35, -0.53, 1.75], "O113": [2.04, 0.95, 0.61], "O112": [1.52, -2.0, 0.7], "Al215": [-1.76, 1.23, 1.52], "As91": [-1.44, -0.32, -2.6], "O109": [-2.83, 0.18, 0.34], "Ga97": [-2.53, 1.25, -1.19], "O107": [-1.75, -2.56, -0.25], "Al172": [-2.91, -1.54, 0.67], "O237": [1.54, 0.81, 3.12], "O227": [1.01, -1.74, 3.15], "O134": [-0.98, 2.09, 2.96], "Ga82": [-0.08, 1.27, -3.75], "As92": [1.31, -3.16, -2.4]}}, "run_times": ["r²SCAN relaxation in our DFT code (257 atoms): 99 s on 16 vCPUs (AMD EPYC).", "r²SCAN single point with a search for lower states in our DFT code, 4 runs (257 to 259 atoms): 109 to 256 s each on 32 vCPUs (AMD EPYC, Intel Xeon).", "sketches of the reaction's routes from a model of springs, 2 runs: 3 to 5 s each on 2 vCPUs (AMD EPYC, Intel Xeon).", "searches for saddles and their ends with a learned potential, and not DFT, 2 runs (259 atoms): 13 to 71 s each on one shared H100.", "r²SCAN single point in our DFT code, 6 runs (259 atoms): 74 to 168 s each on 16 vCPUs (AMD EPYC, Intel Xeon, Intel Xeon Platinum 8488C).", "r²SCAN relaxation of a reaction's end in our DFT code, 14 runs (259 atoms): 115 to 940 s each on 16 vCPUs (AMD EPYC, AMD EPYC 9755, Intel Xeon, Intel Xeon 6975P-C).", "search of the reaction's routes with the learned potential PET-MAD, 2 runs (259 atoms): 632 to 1,131 s each on 16 vCPUs (Intel Xeon).", "r²SCAN elastic band in our DFT code, 3 runs (259 atoms): 698 to 1,663 s each on 32 vCPUs (AMD EPYC, AMD EPYC 9755).", "HSE06 relaxation in our DFT code (257 atoms): 25 s on one H200.", "HSE06 single point with a search for lower states in our DFT code (257 atoms): 46 s on one H200.", "HSE06 relaxation of a reaction's end in our DFT code, 2 runs (259 atoms): 19 to 21 s each on one H100.", "HSE06 elastic band in our DFT code (259 atoms): 122 s on one H100.", "HSE06 single point with a search for lower states in our DFT code, 3 runs (259 atoms): 51 to 56 s each on one H100.", "HISS single point with a search for lower states in our DFT code, 3 runs (259 atoms): 67 to 85 s each on one H100.", "HISS single point with a search for lower states in our DFT code (257 atoms): 120 s on one H200.", "RPBE single point with a search for lower states in our DFT code, 4 runs (257 to 259 atoms): 89 to 275 s each on 32 vCPUs (AMD EPYC, Intel Xeon).", "r²SCAN+rVV10 single point with a search for lower states in our DFT code, 4 runs (257 to 259 atoms): 144 to 259 s each on 32 vCPUs (AMD EPYC, Intel Xeon).", "r²SCAN displacements of hydrogen in our DFT code, 3 runs (259 atoms): 523 to 600 s each on 16 vCPUs (AMD EPYC)."]}